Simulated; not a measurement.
{"formula": "Zn3SnF8", "space_group": "Cm", "property": "band gap", "method": {"name": "HSE06, without phonons or spin–orbit coupling, but for the values that name the coupling", "program": "dft", "known_error": "In our tests on ten ionic halides to which it gave 4 to 6 eV, HSE06 was 1.1 to 2.6 eV narrower than the measured band gap."}, "notes": ["HSE06's band edges were sought on its k-mesh, at points where the ground state's bands lie at or near their edges, and where its own levels pointed to a narrower gap. So a place that symmetry doesn't fix is usually taken from those bands, and is only rough.", "The change that spin–orbit coupling makes to the gap is from HSE06 made self-consistent with it.", "Coordinates of k are in the reciprocal axes of the conventional cell."], "values": {"band_gap_eV": 5.01, "gap_type": "indirect", "valence_top_at": "near k = (0, 0.54, 0)", "conduction_bottom_at": "zone-boundary point k = (1, 0, −0.5)", "least_direct_gap_eV": 5.5, "least_direct_gap_at": "zone-boundary point k = (1, 0, 0)", "band_gap_with_spin_orbit_eV": 5.0, "least_direct_gap_with_spin_orbit_eV": 5.49}, "structure": {"cell": {"a": 12.003, "b": 4.067, "c": 8.675, "beta": 118.45}, "sites": [["Zn", "2a", 0, 0, 0], ["Zn", "2a", 0.097, 0, 0.4686], ["Zn", "2a", 0.2735, 0, 0.9346], ["Sn", "2a", 0.3618, 0, 0.442], ["F", "2a", 0.0882, 0, 0.8658], ["F", "2a", 0.1112, 0, 0.2589], ["F", "2a", 0.2381, 0, 0.6892], ["F", "2a", 0.31, 0, 0.1824], ["F", "2a", 0.4692, 0, 0.9982], ["F", "2a", 0.5572, 0, 0.4784], ["F", "2a", 0.8195, 0, 0.9515], ["F", "2a", 0.9141, 0, 0.4002]], "relaxed_in": "r²SCAN", "starting_structure": "a calculated one from the Alexandria database"}, "ground_state": {"method": "r²SCAN", "program": "dft", "energy_above_hull_meV_per_atom": 102, "band_gap_eV": 4.14, "band_gap_with_spin_orbit_eV": 4.12, "magnetic_order": "none"}, "run_times": {"this_property": ["HSE06 single point with band energies, 2 runs (12 atoms): 22 s (24 k-points, bands at 2 k-points) and 41 s (30 k-points, bands at 7 k-points) on 16 vCPUs (AMD EPYC).", "HSE06+SOC single point with band energies (12 atoms, 24 k-points, bands at 2 k-points): 2.5 min on 16 vCPUs (AMD EPYC).", "Together these used 57 vCPU-minutes."]}}